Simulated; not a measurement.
{"formula": "MgZr2Zn6", "space_group": "P6/mmm", "property": "magnetic moments under pressure", "method": {"name": "r²SCAN, from cells of slightly less and more volume with the shape and atoms relaxed, at 0 K", "program": "dft", "known_error": "In our tests of r²SCAN on three strongly magnetic metals, the net moment's fall with pressure was within 12% of the measured one in two of them, but three times too small in YFe₂, and in 29 crystals whose d ln m/d ln V was 1 or more, another meta-GGA found no magnetic order in half, and typically differed by a factor of two in the rest."}, "caution": "The crystal's structure or ground state is in some doubt; see the notes after the results.", "structure": {"cell": {"a": 7.484, "c": 3.138}, "sites": [["Mg", "1a", 0, 0, 0], ["Zr", "2c", "1/3", "2/3", 0], ["Zn", "6k", 0.3337, 0, 0.5]], "relaxed_in": "r²SCAN", "starting_structure": "a calculated one from the Alexandria database"}, "values": {"log_moment_slope_with_log_volume": 1.09, "hydrostatic_bulk_modulus_GPa": 95.4}, "ground_state": {"method": "r²SCAN", "program": "dft", "energy_above_hull_meV_per_atom": 54, "magnetic_order": "antiferromagnetic"}, "notes_on_the_results": {"notes": ["With 2% less and more volume (steps of 0.02 in ln V), and the shape and atoms relaxed, in the same magnetic order, the pressure changes by +1.99 and −1.83 GPa, which is a bulk modulus of 95.4 GPa. Each 1% of volume changes a by 0.28% and c by 0.43%.", "The integral of the spin density's size, which is 0.11 μB per atom, changes by −2.11% when squeezed and by +2.26% when stretched, so d ln m/d ln V is 1.09.", "The remaining notes are on the crystal's structure and ground state.", "Only some starts reach its moments, and DFT often gives such a metal moments that the real one lacks, so this one's may not be real."]}, "run_times": {"this_property": ["r²SCAN relaxation in a fixed cell, 7 runs (9 atoms, 784 k-points, spin-polarised): from 12 s to 37 s (both of those: 2 steps) on 16 vCPUs, summing to 2.4 min."]}}